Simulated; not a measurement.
{"formula": "LaNiCu2Ga", "space_group": "Imm2", "property": "optical response and colour of a metal", "method": {"name": "r²SCAN", "program": "dft", "known_error": "In our tests on 21 metals, its reflectance near 633 nm missed the measured one by 4 percentage points in the median, but by 19 to 28 in copper, TiN and AuAl₂, and in an earlier test by 38 in VN."}, "notes": ["The spectrum is that of independent particles, without local fields or spin–orbit coupling. The free electrons' damping isn't calculated, but taken as 0.1 eV. The transitions between bands are smeared by 0.1 eV, and their lifetimes, which would smooth peaks and dips, are left out.", "A reflectance is a flat surface's at normal incidence, and the colour is that of its mirror reflection in daylight. They and ε are means over polarisations. The film is free-standing and has that mean ε, and the sunlight is AM1.5G. The sphere is far smaller than the wavelength, and a value for a range is a mean over photon energy.", "r²SCAN puts the filled d bands of Cu too high, so any transitions from them begin too low, in a true metal by some tenths of an eV. r²SCAN misplaces the f levels of La, so the transitions from or to them are unreliable.", "The lowest plasmon is taken as the first energy at which ε₁ rises through zero with an ε₂ under 2, or under 5 if that zero is sharp. The strongest peak of energy loss can lie far higher. Over 8 eV ε₁ often grazes zero, so the plasmon can be many eV wide, and another zero could have counted. Its energy hasn't been tested against measurement."], "structure": {"cell": {"a": 4.004, "b": 4.128, "c": 10.375}, "sites": [["La", "2a", 0, 0, 0], ["Ni", "2a", 0, 0, 0.3859], ["Cu", "2a", 0, 0, 0.6214], ["Cu", "2b", 0, 0.5, 0.2582], ["Ga", "2b", 0, 0.5, 0.7558]], "relaxed_in": "r²SCAN", "starting_structure": "a calculated one from the Alexandria database"}, "values": {"unscreened_plasma_energy_of_free_electrons_eV": 5.07, "least_unscreened_plasma_energy_over_polarisations_eV": 3.2, "polarisation_of_plasmon_and_onset": "along a", "lowest_plasmon_eV": 12.81, "interband_onset_eV": null, "reflectance_percent": {"450 nm": 57, "550 nm": 61, "633 nm": 65, "650 nm": 66}, "permittivity_at_633_nm": {"ε1": -10, "ε2": 18}, "interband_ε2": {"0.5 eV": 76, "0.75 eV": 66, "1 eV": 43, "1.25 eV": 32, "1.5 eV": 22, "2 eV": 17, "3 eV": 10, "5 eV": 5.1}, "plasmonic_quality_−ε1/ε2_at_633_nm": 0.57, "colour_CIELAB": {"L*": 83, "a*": 1, "b*": 4, "C*": 4}, "sunlight_absorbed_by_an_opaque_piece_percent": 33, "daylight_through_a_10_nm_film_percent": 26, "width_of_hyperbolic_range_eV": 0.0, "absorption_of_a_small_sphere_in_water_um2_per_um3": {"400 to 700 nm": 19, "700 to 1350 nm": 4.4}, "mean_interband_ε2_from_800_to_2500_nm": 47}, "ground_state": {"method": "r²SCAN", "program": "dft", "energy_above_hull_meV_per_atom": 81, "magnetic_order": "none"}, "notes_on_the_results": {"notes": ["The free electrons' plasma energy is 5.07 eV (5.9 along a, 5.7 along b and 3.2 along c). The plasmon is given for light polarised along a, where the crystal conducts best. With the transitions between bands, the lowest plasmon lies at 12.81 eV, where that polarisation's ε₁ rises through zero and ε₂, with the free electrons' part, is 0.84.", "Up to 8 eV, the mean ε₂ of the transitions between bands has a local peak of 78 at 0.6 eV. For light polarised along a, the ε₂ of the transitions between bands is already over 1 at 0.3 eV, the lowest energy that is looked at, so no onset is given. A clear window, in which it stays under 1 just above the plasmon, is looked for only where the plasmon lies under 5 eV.", "At 633 nm, depending on the polarisation, it reflects 67% along a, 65% along b and 63% along c, a contrast of 4 points.", "The absorption of a small sphere of it in water has no strong, clear peak between 0.5 and 5 eV, but rises to 98 μm² per μm³ by 5 eV. The sphere's plasmon needs ε₁ near −3.5 and a small ε₂.", "From 0.3 eV, the lowest energy that is looked at, to 0.75 eV, ε₁ is negative for one polarisation and positive for another. But to count as hyperbolic it has to be larger in size than ε₂ in both, and no such range is 0.05 eV wide. Within that stretch it comes nearest at 0.46 eV, where ε is −92 + 101i along a, −96 + 102i along b and 20 + 94i along c."]}, "run_times": {"this_property": ["r²SCAN single point with independent-particle optics (5 atoms, 864 k-points, 85 bands, k·p interpolation between the k-points): 1.9 min on 4 vCPUs (AMD EPYC)."]}}